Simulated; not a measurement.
{"formula": "Mg4PdSb", "space_group": "C2/c", "property": "Bader charges", "method": {"name": "r²SCAN, with Bader's analysis of the density", "program": "our DFT code", "known_error": "In our tests on over 100 crystals, our DFT code's and VASP's mean charges of an element differed by 0.01 e in the median, and by about 0.3 e at most, in perchlorates, where our DFT code's match a calculation with all the electrons."}, "notes": ["A Bader charge is not an oxidation state: in a salt it's usually smaller, and in an alloy it also counts how the atoms share the space.", "Our own script averages the atoms' charges, and gives any maximum of the density on a bond between two like atoms of a non-metal or metalloid to those atoms.", "Electrons between the atoms, as in an electride, count as an atom's unless the density has a maximum there.", "The values leave out spin–orbit coupling."], "values": {"mean_charges_e": {"Mg": 1.43, "Pd": -3.11, "Sb": -2.6}, "mean_basin_volumes_Å3": {"Mg": 9.1, "Pd": 41.9, "Sb": 56.0}}, "structure": {"cell": {"a": 7.843, "b": 12.603, "c": 5.608, "beta": 104.18}, "sites": [["Mg", "8f", 0.1062, 0.1667, 0.0388], ["Mg", "8f", 0.2164, 0.4306, 0.3992], ["Pd", "4e", 0, 0.0015, 0.25], ["Sb", "4e", 0, 0.6391, 0.25]], "relaxed_in": "r²SCAN", "starting_structure": "a calculated one from the Alexandria database"}, "ground_state": {"method": "r²SCAN", "program": "our DFT code", "energy_above_hull_meV_per_atom": 95, "magnetic_order": "none"}, "run_times": {"this_property": ["Our DFT code, r²SCAN single point with Bader charges (12 atoms, 336 k-points): 16 s on 16 vCPUs (AMD EPYC)."]}}